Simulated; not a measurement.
{"title": "First ligand exchange, on hydroxylated monoclinic HfO₂(-111), with 2.3 terminal OH and 2.3 bridging OH per nm²: ZrI₄ binds at O–H and loses I as HI", "sort": "first ligand exchange", "process": "Steps of this sort occur in a precursor's half-cycle of atomic layer deposition. These molecules and this surface are one of many combinations that were calculated for comparison, and need not be a working process.", "equation": "O–H* + ZrI₄ → O–ZrI₃* + HI", "notation": "A star marks what is bound to the surface.", "surface": "hydroxylated monoclinic HfO₂(-111), with 2.3 terminal OH and 2.3 bridging OH per nm²", "molecules": ["ZrI₄, zirconium tetraiodide", "HI, hydrogen iodide"], "series": [{"series": "on several surfaces: ZrI₄ binds at X–H and loses I as HI", "what_changes": "the surface", "here": "hydroxylated monoclinic HfO₂(-111), with 2.3 terminal OH and 2.3 bridging OH per nm²"}, {"series": "on hydroxylated monoclinic HfO₂(-111), with 2.3 terminal OH and 2.3 bridging OH per nm²: MI₄ binds at O–H and loses I as HI", "what_changes": "the central atom M", "here": "Zr"}, {"series": "on hydroxylated monoclinic HfO₂(-111), with 2.3 terminal OH and 2.3 bridging OH per nm²: ZrL₄ binds at O–H and loses L as HL", "what_changes": "the ligand L", "here": "I"}], "method": {"slab": "The slab was cut from the bulk crystal, with 3 trilayers, of which the lowest is held. Water was split on it, at places that were sought with the learned potential PET-MAD and ranked in r²SCAN+rVV10. Its back has the same ending, which is held too. The cell has r²SCAN+rVV10's own lattice constants. A terminal OH can lean over to bridge two Hf at almost no change of energy, so an adsorbate can move it. On the like face of ZrO₂ every OH is bridging. For this record DFT relaxed all but the 45 held atoms of the slab's 126 (Hf₃₆H₁₂O₇₈), in a periodic cell of 11.87 by 12.09 Å at 114° (1.31 nm²) that is 27.5 Å high. Any DFT that went into making the slab beforehand, as for its lattice constants, was done in our DFT code, another plane-wave PAW code.", "dft": "Plane-wave PAW DFT in VASP 6.6.1, with a cutoff of 500 eV, the Γ point alone, Gaussian smearing of 0.01 eV and a dipole correction. Each gas is one molecule in a box, at the same cutoff. The PAW datasets are VASP's H_GW, Hf_sv_GW, I, O_GW_new and Zr_sv_GW, whose projectors are applied in real space on slabs. Structures were converged on r²SCAN+rVV10's own forces, to 0.03 eV/Å unless a doubt says otherwise, by our optimiser, in which a learned potential only chooses the next point. Each energy is then a single point from a fresh start, with its total moment held at a whole number. Where a closed shell on a slab had orbitals that polarise easily, or a narrow gap, a start with opposed moments was tried too, and a triplet if that won, if the gap was narrow or, in r²SCAN+rVV10, if one atom had filled and empty levels close together. A molecule with a small gap was tried at other total moments. Other methods began from r²SCAN+rVV10's moments, and on a slab kept an open shell's total. The lowest state is given, and that search can miss a lower one. The values in HSE06-D3(BJ), rev-vdW-DF2 and RPBE are such single points on r²SCAN+rVV10's structures, and not those methods' own minima or saddles. RPBE has no dispersion term, so can put a state that dispersion binds, as it does a large adsorbed molecule, far too high. Short launches in RPBE start each run, seed its spins, and print the charges of r²SCAN+rVV10's orbitals, which they then hold still. Their energies and forces, of which VASP can warn, aren't used.", "search": "Paths were searched with the potential PET-MAD (PET-MAD-S 1.6, learned from r²SCAN without spin), with D3(BJ) added. From 26 choices of reacting atoms it relaxed 215 poses with the bonds half made, tried to climb from 39 of them to saddles, and drove the bonds from 20 other starts, and found 11 paths, repeats included. The choices were of these sorts: at an OH bonded to one Hf, with that group's own hydrogen; at an OH bonded to two Hf, with that group's own hydrogen; at an OH bonded to two Hf, with the proton of a neighbour, an OH bonded to one Hf; at an OH bonded to one Hf, with the proton of a neighbour, an OH bonded to two Hf; at an O atom bonded to three Hf, with the proton of a neighbour, an OH bonded to two Hf; at an O atom bonded to three Hf, with the proton of a neighbour, an OH bonded to one Hf; at an OH bonded to one Hf, with that group's own hydrogen, from a start that also touches an O atom bonded to three Hf; at an OH bonded to two Hf, with that group's own hydrogen, from a start that also touches an OH bonded to one Hf; and 2 more. A second learned potential made 155 further searches for saddles and relaxed 200 poses of the adsorbed gas. 5 of the lowest paths were then tried in DFT. The record gives one that runs downhill from the gas if there is one, and otherwise the lowest, preferring those without side reactions. Each saddle has a negative curvature in DFT, and was followed down on both sides. A lower path, or another reaction altogether, may exist. Any barrier between the gas and the path's start wasn't searched for in DFT.", "zero_point_terms": "They are harmonic, from the vibrations of 12 atoms at and around the reacting bonds, with all the others held. Each is for r²SCAN+rVV10's own states, and needn't suit a method whose value is between others. DFT's are from central differences of 0.03 Å, which soften the turning of an X–H, so that a free H₂'s or HF's reads up to about 200i cm⁻¹. "}, "known_errors": ["This sort of step missed our check against measurements. Against 4 measured apparent activation energies, of silanes with silica's OH and of water with Al–CH₃, with zero-point terms added, r²SCAN+rVV10 was off by 0.27 eV on average (31% of their mean size), and too low in 2. On the same structures the error was 0.26 eV (30%) in HSE06-D3(BJ), 0.28 eV (33%) in rev-vdW-DF2, 0.48 eV (56%) in RPBE. Of 5 differences over 0.3 eV between those cases, r²SCAN+rVV10 had the right sign in 3, and was off by 0.45 eV (55%) on average. One reference was measured in supercritical CO₂, and one is our slope through two measured rates. No barrier of a metal precursor, or on a nitride, was checked. As a rough test of energies, one molecule's ligand exchanges in r²SCAN+rVV10 released this share of a whole cycle's measured heat, which includes the film's condensation: 72% for Al₂O₃. These checks, and any counts of repeated searches, are from calculations in our DFT code, another code. On our DFT code's structures for 81 cases, VASP's barriers and energies differed from that code's by a mean 0.016 eV in r²SCAN+rVV10 (1.4% of their mean size), by 0.009 eV or less in HSE06-D3(BJ) and RPBE (under 1%), and by 0.031 eV in rev-vdW-DF2 (3%). In the 38 quickest of 64 cases that were repeated whole, r²SCAN+rVV10's values differed by a median 0.013 eV (1%). But three of those searches ended with another path or site, and had values up to fourfold, or 1.5 eV, apart.", "In 97 random steps of this kind, searched with one potential, a second search with twice the tries found a path more than 0.1 eV lower, or one with no barrier, in 16, where barriers averaged 0.9 eV. Three slower ones hadn't ended, and neither search can find a mechanism that wasn't among its routes.", "In our DFT code, a finer k-mesh moved barriers and reaction energies by under 0.01 eV on average (under 1%), and by 0.17 eV at most.", "Energies are electronic ones, extrapolated to no smearing, with no zero-point, thermal or entropy terms and no spin–orbit coupling. They hold for this slab and coverage, and the slab's size wasn't varied for this case."], "doubts": ["Some of these results are doubtful; see the notes after them."], "reacting_bonds": {"site_and_mechanism": "at an OH bonded to two Hf, with the proton of a neighbour, an OH bonded to one Hf", "bonds_to_form": ["H124–I129", "Zr127–O115"], "bonds_to_break": ["O121–H124"], "bonds_free_to_break_or_stay": ["Zr127–I129"]}, "outcome": "4 saddles were found on the path. The path's largest rise is from intermediate 2 to the products apart.", "values": [{"quantity": "barrier", "definition": "The energy of saddle 1 less that of the path's start. It's the path's largest rise from a minimum to a later saddle.", "eV": null}, {"quantity": "saddle's energy from the gas", "definition": "The energy of saddle 1 less that of the reactants apart. It's negative where the saddle lies below the gas's level.", "eV": null}, {"quantity": "reverse barrier", "definition": "The energy of saddle 1 less that of intermediate 2. It's the largest such rise on the way back from the path's end.", "eV": null}, {"quantity": "largest rise", "definition": "Each method's own largest rise from one state to a later one, between the reactants and the products, among the states that it calculated. In r²SCAN+rVV10 it's from intermediate 2 to the products apart.", "eV": null}, {"quantity": "adsorption energy", "definition": "The energy of intermediate 1 less that of the reactants apart. It's negative where the gas binds. The value includes a change of the surface's own, in which O115–H118 parted. But that state lies past the path's highest saddle, so it isn't the one in which the gas first binds. Only places near the reacting sites were searched.", "eV": {"r²SCAN+rVV10": -2.85, "HSE06-D3(BJ)": -3.58, "rev-vdW-DF2": -2.48, "RPBE": -0.18}, "agreement": "The slab's 3 methods with dispersion agree on the sign, and span 1.10 eV, or 39% of r²SCAN+rVV10's value. RPBE, without dispersion, has the same sign as r²SCAN+rVV10.", "zero_point_term_to_add_eV": {"r²SCAN+rVV10": 0.02}}, {"quantity": "reaction energy", "definition": "The energy of the products apart less that of the reactants apart. It's negative where the step releases energy. The surface after was relaxed from this path's end, and may not be in its lowest form.", "eV": {"r²SCAN+rVV10": -1.78, "HSE06-D3(BJ)": -2.29, "rev-vdW-DF2": -1.5, "RPBE": 0.19}, "agreement": "The slab's 3 methods with dispersion agree on the sign, and span 0.79 eV, or 44% of r²SCAN+rVV10's value. RPBE, without dispersion, has the opposite sign to r²SCAN+rVV10.", "zero_point_term_to_add_eV": {"r²SCAN+rVV10": -0.12}}, {"quantity": "reaction energy to the lowest product found", "definition": "The same equation's energy, to the lowest product of a separate search over sites and conformers, which a learned potential proposed and DFT relaxed. No path to that product was calculated. This case's series take this value. Its route or site, before it relaxed: at an O atom bonded to three Hf, with the proton of a neighbour, an OH bonded to two Hf. In it O114 is bonded to Hf93, Zr127, Hf102 and Hf107; O117 is bonded to Zr127, Hf93 and Hf106; Zr127 is bonded to O117, O123, O114, I130, I131 and I128.", "eV": {"r²SCAN+rVV10": -1.97, "HSE06-D3(BJ)": -2.46, "rev-vdW-DF2": -1.69, "RPBE": -0.2}, "agreement": "The slab's 3 methods with dispersion agree on the sign, and span 0.77 eV, or 39% of r²SCAN+rVV10's value. RPBE, without dispersion, has the same sign as r²SCAN+rVV10."}, {"quantity": "reaction energy before anything leaves", "definition": "The energy of the path's end less that of the reactants apart.", "eV": {"r²SCAN+rVV10": -2.48, "HSE06-D3(BJ)": -3.16, "rev-vdW-DF2": -2.15, "RPBE": 0.23}, "agreement": "The slab's 3 methods with dispersion agree on the sign, and span 1.01 eV, or 41% of r²SCAN+rVV10's value. RPBE, without dispersion, has the opposite sign to r²SCAN+rVV10.", "zero_point_term_to_add_eV": {"r²SCAN+rVV10": -0.1}}, {"quantity": "desorption energy of what leaves", "definition": "The energy of the products apart less that of the path's end. It includes the surface's relaxation afterwards, and no barrier to it was searched for.", "eV": {"r²SCAN+rVV10": 0.71, "HSE06-D3(BJ)": 0.87, "rev-vdW-DF2": 0.66, "RPBE": -0.04}, "agreement": "The slab's 3 methods with dispersion agree on the sign, and span 0.21 eV, or 30% of r²SCAN+rVV10's value. RPBE, without dispersion, has the opposite sign to r²SCAN+rVV10.", "zero_point_term_to_add_eV": {"r²SCAN+rVV10": -0.03}}], "notes": ["Where two minima follow each other on the path, the saddle between them wasn't located. They can differ in conformation or in bonding.", "No rate is given, since the barrier or the vibrations that were calculated don't support one.", "HSE06-D3(BJ)'s exact exchange is on VASP's coarser grid (PRECFOCK = Fast). "], "states": {"about": "All of these are r²SCAN+rVV10's, unless a key names another method. An atom's number is its place in the cell, and a bonded neighbour is any atom within about 1.3 times the sum of the covalent radii, which at a saddle can be a mere contact. Energies count from the surface before the step, with any arriving gas far away. An imaginary wavenumber is from DFT's curvature along a direction that the optimiser's model gave, so its size is roughly a lower limit. Stiff vibrations are the harmonic ones above 1300 cm⁻¹, of the atoms around the reacting bonds alone. A slab's gap and edges are those of the whole thin slab at its k-points, surface states and underside included, so they aren't the material's own. Where a molecule has no bound empty level, its LUMO is a state of its box. The dipole is the whole cell's, and is positive where its positive end is on top. Bader's charges are from VASP's smooth valence density, in basins that critic2 found, and in tests lay up to 0.23 e from those of our DFT code (about 6% of Si's, and 10% of H's). ", "in_order": [{"state": "the surface before the step", "is": "a minimum", "lengths_Å": {"O121–H124": 0.96}, "stiff_vibrations_per_cm": [3113, 3812], "bonded_neighbours_Å": {"O115": "H118 1.00, Hf108 2.12, Hf92 2.16", "O121": "H124 0.96, Hf97 2.04", "H124": "O121 0.96"}, "bader_charges_e": {"O115": -1.34, "O121": -1.29, "H124": 0.61}, "gap_eV": {"r²SCAN+rVV10": 4.84, "HSE06-D3(BJ)": 5.93}, "band_edges_from_the_vacuum_eV": {"r²SCAN+rVV10": {"highest_filled": -7.02, "lowest_empty": -2.18}, "HSE06-D3(BJ)": {"highest_filled": -7.75, "lowest_empty": -1.82}}, "dipole_e_Å": 0.01}, {"state": "the arriving gas", "is": "a molecule of ZrI₄", "lengths_Å": {"Zr127–I129": 2.69}, "bonded_neighbours_Å": {"Zr127": "I130 2.69, I129 2.69, I128 2.69, I131 2.69", "I129": "Zr127 2.69"}, "bader_charges_e": {"Zr127": 1.93, "I129": -0.48}, "homo_lumo_gap_eV": {"r²SCAN+rVV10": 3.51, "HSE06-D3(BJ)": 4.13}}, {"state": "the path's start", "is": "a minimum", "energy_eV": -2.85, "lengths_Å": {"H124–I129": 5.05, "Zr127–O115": 1.96, "O121–H124": 0.97, "Zr127–I129": 3.04}, "stiff_vibrations_per_cm": [1610, 3413, 3763], "bonded_neighbours_Å": {"O115": "Zr127 1.96, Hf92 2.15, Hf108 2.25", "O121": "H124 0.97, H118 0.98, Hf97 2.25", "H124": "O121 0.97", "Zr127": "O115 1.96, O104 2.28, I128 2.82, I131 2.82, I129 3.04, I130 3.10", "I129": "Zr127 3.04, Hf106 3.11"}, "bader_charges_e": {"O115": -1.29, "O121": -1.32, "H124": 0.66, "Zr127": 2.25, "I129": -0.56, "sum over the atoms from the gas": 0.02}, "gap_eV": {"r²SCAN+rVV10": 2.38, "HSE06-D3(BJ)": 3.09}, "dipole_e_Å": -0.57, "other_bonds_since_the_reactants": "Hf102–I128, O104–Zr127, Hf106–I129, Hf108–I130 and H118–O121 formed, and O115–H118 parted"}, {"state": "saddle 1", "is": "a saddle", "lengths_Å": {"H124–I129": 2.7, "Zr127–O115": 2.01, "O121–H124": 0.98, "Zr127–I129": 2.98}, "angles_deg": {"O121–H124–I129": 143, "Zr127–I129–H124": 91, "I129–Zr127–O115": 82}, "stiff_vibrations_per_cm": [1596, 3497, 3650], "bonded_neighbours_Å": {"O115": "Zr127 2.01, Hf92 2.11, Hf108 2.18", "O121": "H118 0.97, H124 0.98, Hf97 2.24", "H124": "O121 0.98", "Zr127": "O115 2.01, O104 2.36, I131 2.86, I128 2.88, I130 2.93, I129 2.98", "I129": "Zr127 2.98"}, "bader_charges_e": {"O115": -1.29, "O121": -1.33, "H124": 0.67, "Zr127": 2.22, "I129": -0.58}, "gap_eV": {"r²SCAN+rVV10": 1.78, "HSE06-D3(BJ)": 2.47}, "dipole_e_Å": -0.86, "other_bonds_since_the_reactants": "Hf102–I128, O104–Zr127, Hf108–I130 and H118–O121 formed, and O115–H118 parted"}, {"state": "intermediate 1", "is": "a minimum", "energy_eV": -2.85, "lengths_Å": {"H124–I129": 3.27, "Zr127–O115": 1.93, "O121–H124": 0.97, "Zr127–I129": 2.85}, "stiff_vibrations_per_cm": [1576, 3635, 3751], "bonded_neighbours_Å": {"O115": "Zr127 1.93, Hf92 2.13, Hf108 2.22", "O121": "H124 0.97, H118 0.97, Hf97 2.25", "H124": "O121 0.97", "Zr127": "O115 1.93, O104 2.30, I128 2.83, I129 2.85, I131 3.01, I130 3.11", "I129": "Zr127 2.85"}, "bader_charges_e": {"O115": -1.26, "O121": -1.34, "H124": 0.69, "Zr127": 2.25, "I129": -0.58}, "gap_eV": {"r²SCAN+rVV10": 2.44, "HSE06-D3(BJ)": 3.16}, "dipole_e_Å": -0.53, "other_bonds_since_the_reactants": "Hf102–I128, O104–Zr127, Hf106–I131, Hf108–I130 and H118–O121 formed, and O115–H118 parted"}, {"state": "saddle 2", "is": "a saddle", "energy_eV": -2.34, "lengths_Å": {"H124–I129": 2.27, "Zr127–O115": 1.93, "O121–H124": 1.01, "Zr127–I129": 3.72}, "angles_deg": {"O121–H124–I129": 160, "Zr127–I129–H124": 110, "I129–Zr127–O115": 68}, "stiff_vibrations_per_cm": [1549, 2856, 3764], "bonded_neighbours_Å": {"O115": "Zr127 1.93, Hf92 2.09, Hf108 2.18", "O121": "H118 0.97, H124 1.01, Hf97 2.25", "H124": "O121 1.01", "Zr127": "O115 1.93, O104 2.11, I128 2.84, I131 2.86, I130 2.98", "I129": "Hf100 3.43"}, "bader_charges_e": {"O115": -1.24, "O121": -1.32, "H124": 0.62, "Zr127": 2.29, "I129": -0.64}, "gap_eV": {"r²SCAN+rVV10": 2.53, "HSE06-D3(BJ)": 3.21}, "dipole_e_Å": -0.5, "other_bonds_since_the_reactants": "Hf100–I129, Hf102–I128, O104–Zr127, Hf106–I131, Hf108–I130 and H118–O121 formed, and O115–H118 parted"}, {"state": "intermediate 2", "is": "a minimum", "energy_eV": -3.14, "lengths_Å": {"H124–I129": 2.45, "Zr127–O115": 2.0, "O121–H124": 1.0, "Zr127–I129": 5.58}, "stiff_vibrations_per_cm": [1618, 3143, 3465], "bonded_neighbours_Å": {"O115": "Zr127 2.00, Hf92 2.12, Hf108 2.19", "O121": "H118 0.98, H124 1.00, Hf97 2.21", "H124": "O121 1.00", "Zr127": "O115 2.00, O104 2.14, O110 2.28, I131 2.77, I128 2.83, I130 2.92", "I129": "Hf100 2.94"}, "bader_charges_e": {"O115": -1.29, "H124": 0.66, "Zr127": 2.32, "I129": -0.62}, "gap_eV": {"r²SCAN+rVV10": 2.14, "HSE06-D3(BJ)": 2.84}, "dipole_e_Å": -0.73, "other_bonds_since_the_reactants": "Hf100–I129, Hf102–I128, O104–Zr127, Hf108–I130, O110–Zr127 and H118–O121 formed, and O115–H118 parted"}, {"state": "saddle 3", "is": "a saddle", "energy_eV": -2.81, "lengths_Å": {"H124–I129": 2.32, "Zr127–O115": 1.97, "O121–H124": 1.02, "Zr127–I129": 5.36}, "angles_deg": {"O121–H124–I129": 166, "Zr127–I129–H124": 92, "I129–Zr127–O115": 50}, "stiff_vibrations_per_cm": [1559, 2752, 3711], "bonded_neighbours_Å": {"O115": "Zr127 1.97, Hf92 2.09, Hf108 2.17", "O121": "H118 0.97, H124 1.02, Hf97 2.44, Hf107 2.60", "H124": "O121 1.02", "Zr127": "O115 1.97, O104 2.15, O110 2.29, I131 2.78, I128 2.85, I130 2.91", "I129": "Hf100 3.00"}, "bader_charges_e": {"O115": -1.25, "O121": -1.3, "H124": 0.62, "Zr127": 2.32, "I129": -0.63}, "gap_eV": {"r²SCAN+rVV10": 2.42, "HSE06-D3(BJ)": 3.11}, "dipole_e_Å": -0.62, "other_bonds_since_the_reactants": "Hf100–I129, Hf102–I128, O104–Zr127, Hf107–O121, Hf108–I130, O110–Zr127 and H118–O121 formed, and O115–H118 parted"}, {"state": "intermediate 3", "is": "a minimum", "energy_eV": -3.05, "lengths_Å": {"H124–I129": 2.51, "Zr127–O115": 1.96, "O121–H124": 1.0, "Zr127–I129": 5.6}, "other_bonds_since_the_reactants": "Hf100–I129, Hf102–I128, O104–Zr127, Hf107–O121, Hf108–I130, O110–Zr127 and H118–O121 formed, and Hf97–O121 and O115–H118 parted"}, {"state": "saddle 4", "is": "a saddle", "energy_eV": -2.41, "lengths_Å": {"H124–I129": 1.63, "Zr127–O115": 1.97, "O121–H124": 2.47, "Zr127–I129": 5.89}, "angles_deg": {"O121–H124–I129": 149, "Zr127–I129–H124": 79, "I129–Zr127–O115": 53}, "stiff_vibrations_per_cm": [2229, 3739], "bonded_neighbours_Å": {"O115": "Zr127 1.97, Hf92 2.09, Hf108 2.17", "O121": "H118 0.97, Hf97 2.20, Hf107 2.30", "H124": "I129 1.63", "Zr127": "O115 1.97, O104 2.14, O110 2.26, I131 2.80, I128 2.85, I130 2.92", "I129": "H124 1.63, Hf100 3.26"}, "bader_charges_e": {"O115": -1.26, "O121": -1.3, "H124": 0.0, "Zr127": 2.33, "I129": 0.07}, "gap_eV": {"r²SCAN+rVV10": 3.01, "HSE06-D3(BJ)": 3.73}, "dipole_e_Å": -0.4, "other_bonds_since_the_reactants": "Hf100–I129, Hf102–I128, O104–Zr127, Hf107–O121, Hf108–I130, O110–Zr127 and H118–O121 formed, and O115–H118 parted"}, {"state": "intermediate 4", "is": "a minimum", "energy_eV": -2.43, "lengths_Å": {"H124–I129": 1.62, "Zr127–O115": 1.97, "O121–H124": 3.22, "Zr127–I129": 5.99}, "other_bonds_since_the_reactants": "Hf100–I129, Hf102–I128, O104–Zr127, Hf107–O121, Hf108–I130, O110–Zr127 and H118–O121 formed, and O115–H118 parted"}, {"state": "the path's end", "is": "a minimum", "energy_eV": -2.48, "lengths_Å": {"H124–I129": 1.67, "Zr127–O115": 1.96, "O121–H124": 4.76, "Zr127–I129": 5.62}, "stiff_vibrations_per_cm": [1774, 3753], "bonded_neighbours_Å": {"O115": "Zr127 1.96, Hf92 2.10, Hf108 2.18", "O121": "H118 0.97, Hf97 2.17, Hf107 2.27", "H124": "I129 1.67", "Zr127": "O115 1.96, O104 2.14, O110 2.19, I128 2.84, I131 2.87, I130 2.91", "I129": "H124 1.67, Hf100 3.18"}, "bader_charges_e": {"O115": -1.26, "O121": -1.29, "H124": 0.05, "Zr127": 2.35, "I129": -0.06}, "gap_eV": {"r²SCAN+rVV10": 3.11, "HSE06-D3(BJ)": 3.81}, "dipole_e_Å": -0.39, "other_bonds_since_the_reactants": "Hf100–I129, Hf102–I128, O104–Zr127, Hf107–O121, Hf108–I130, O110–Zr127 and H118–O121 formed, and O115–H118 parted"}, {"state": "the surface after the step", "is": "a minimum", "lengths_Å": {"Zr127–O115": 1.97}, "stiff_vibrations_per_cm": [3752], "bonded_neighbours_Å": {"O115": "Zr127 1.97, Hf92 2.08, Hf108 2.17", "O121": "H118 0.96, Hf97 2.17, Hf107 2.28", "Zr127": "O115 1.97, O104 2.14, O110 2.27, I131 2.80, I128 2.84, I130 2.92"}, "bader_charges_e": {"O115": -1.26, "O121": -1.28, "Zr127": 2.33}, "gap_eV": {"r²SCAN+rVV10": 3.06, "HSE06-D3(BJ)": 3.78}, "band_edges_from_the_vacuum_eV": {"r²SCAN+rVV10": {"highest_filled": -6.73, "lowest_empty": -3.66}, "HSE06-D3(BJ)": {"highest_filled": -7.14, "lowest_empty": -3.37}}, "dipole_e_Å": -0.49, "other_bonds_since_the_reactants": "Hf102–I128, O104–Zr127, Hf107–O121, Hf108–I130, O110–Zr127 and H118–O121 formed, and O115–H118 parted"}, {"state": "the leaving gas", "is": "a molecule of HI", "lengths_Å": {"H124–I129": 1.61}, "stiff_vibrations_per_cm": [2343], "bonded_neighbours_Å": {"H124": "I129 1.61", "I129": "H124 1.61"}, "bader_charges_e": {"H124": -0.04, "I129": 0.04}, "homo_lumo_gap_eV": {"r²SCAN+rVV10": 5.61, "HSE06-D3(BJ)": 6.2}}]}, "structures": {"about": "Positions in Å of the reacting groups and the atoms that hold them, with the vacuum along +z. The slab is periodic in its plane, so two bonded atoms may be printed a cell apart. The minima and saddles are r²SCAN+rVV10's.", "the path's start": "Hf92 7.77 5.40 14.42; Hf97 8.25 9.30 14.67; Hf100 10.79 6.91 14.76; Hf102 4.44 3.16 14.91; O104 6.59 3.81 15.43; Hf106 10.57 3.50 15.12; Hf107 4.34 -0.21 15.02; Hf108 4.95 7.17 15.12; O110 4.11 5.18 15.31; O115 6.79 6.32 16.10; H118 7.44 7.88 16.87; O121 7.99 8.69 16.82; H124 8.79 8.52 17.34; Zr127 6.47 4.91 17.42; I128 4.60 2.94 18.17; I129 9.13 3.51 17.87; I130 4.27 7.01 18.00; I131 7.47 6.16 19.74", "saddle 1": "Hf92 7.73 5.37 14.45; Hf97 8.27 9.30 14.69; Hf100 10.78 6.88 14.80; Hf102 4.42 3.17 14.94; O104 6.63 3.81 15.51; Hf106 10.61 3.47 15.00; Hf107 4.34 -0.22 15.03; Hf108 4.99 7.18 15.13; O110 4.10 5.22 15.31; O115 6.75 6.31 16.07; H118 7.22 8.42 17.09; O121 8.05 8.87 16.88; H124 8.75 8.31 17.29; Zr127 6.47 4.98 17.55; I128 4.45 2.97 17.94; I129 9.22 5.86 18.32; I130 4.58 7.14 18.13; I131 6.52 4.65 20.39", "saddle 2": "Hf92 7.79 5.40 14.35; Hf97 8.28 9.35 14.67; Hf100 10.74 6.89 14.89; Hf102 4.43 3.18 14.92; O104 6.64 3.80 15.44; Hf106 10.59 3.47 15.09; Hf107 4.34 -0.20 15.03; Hf108 5.01 7.17 15.15; O110 4.14 5.22 15.36; O115 6.81 6.27 15.97; H118 7.87 10.59 17.23; O121 8.56 10.08 16.78; H124 8.86 9.33 17.39; Zr127 6.68 4.86 17.27; I128 4.70 3.03 18.17; I129 9.44 7.23 18.05; I130 4.86 6.99 18.26; I131 8.99 3.49 18.24", "saddle 3": "Hf92 7.76 5.39 14.45; Hf97 8.31 9.35 14.62; Hf100 10.75 6.87 14.93; Hf102 4.43 3.12 14.84; O104 6.51 3.76 15.34; Hf106 10.59 3.47 15.05; Hf107 4.30 -0.22 15.05; Hf108 5.04 7.23 15.14; O110 4.28 5.15 15.55; O115 6.76 6.28 16.05; H118 8.89 10.88 17.30; O121 9.28 10.25 16.68; H124 9.65 9.45 17.20; Zr127 5.94 4.84 17.11; I128 4.29 2.80 18.22; I129 10.58 7.43 17.87; I130 4.48 7.11 18.22; I131 8.18 4.13 18.59", "saddle 4": "Hf92 7.78 5.41 14.45; Hf97 8.36 9.37 14.72; Hf100 10.79 6.83 14.81; Hf102 4.44 3.11 14.83; O104 6.51 3.77 15.35; Hf106 10.59 3.46 15.04; Hf107 4.23 -0.24 15.15; Hf108 5.05 7.26 15.13; O110 4.27 5.15 15.57; O115 6.77 6.30 16.05; H118 8.89 11.06 16.91; O121 9.31 10.32 16.45; H124 10.31 8.58 17.88; Zr127 5.92 4.86 17.09; I128 4.29 2.83 18.25; I129 11.23 7.24 18.01; I130 4.50 7.15 18.22; I131 8.19 4.18 18.59", "the path's end": "Hf92 7.77 5.40 14.45; Hf97 8.36 9.38 14.72; Hf100 10.77 6.84 14.83; Hf102 4.44 3.10 14.83; O104 6.51 3.77 15.35; Hf106 10.59 3.46 15.04; Hf107 4.22 -0.24 15.16; Hf108 5.05 7.27 15.13; O110 4.30 5.14 15.59; O115 6.77 6.30 16.06; H118 8.89 11.06 16.90; O121 9.31 10.34 16.42; H124 9.78 5.98 18.28; Zr127 5.88 4.87 17.07; I128 4.36 2.79 18.26; I129 10.92 7.17 17.99; I130 4.48 7.15 18.22; I131 8.19 4.22 18.64"}, "notes_on_the_results": {"doubts": ["By the path's start, O115–H118 parted too. The equation doesn't show that, and the energies include it."]}, "run_times": ["search for the step's paths with the learned potential PET-MAD and D3(BJ) (131 atoms): 9,427 s on 16 vCPUs (AMD EPYC).", "first guesses at the step's saddles with the learned potential PET-MAD and D3(BJ) (131 atoms): 517 s on 16 vCPUs (AMD EPYC).", "searches for saddles and their ends with a learned potential, and not DFT, 3 runs (131 atoms): 26 to 375 s each on one shared H100.", "turning groups about their bonds, with no energies: 3 s on 4 vCPUs (Intel Xeon).", "relaxations with a learned potential, and not DFT, 2 runs (129 to 131 atoms): 24 to 32 s each on one shared H100.", "checks of the proposed structures with the learned potential PET-MAD and D3(BJ), 2 runs (131 atoms): 56 to 330 s each on 8 vCPUs (AMD EPYC).", "r²SCAN+rVV10 relaxation in VASP, with the learned potential PET-MAD choosing the steps (126 atoms): 1,140 s on 16 vCPUs (Intel Xeon).", "r²SCAN+rVV10 single point in VASP, after a rough start in RPBE, 19 runs (126 to 131 atoms): 501 to 2,198 s each on 32 vCPUs (AMD EPYC, Intel Xeon).", "r²SCAN+rVV10 relaxation of a molecule in VASP, with the learned potential PET-MAD choosing the steps, 2 runs (2 to 5 atoms): 45 to 196 s each on 8 vCPUs (AMD EPYC).", "r²SCAN+rVV10 single point of a molecule in VASP, after a rough start in RPBE, 2 runs (2 to 5 atoms): 115 to 413 s each on 8 vCPUs (AMD EPYC).", "r²SCAN+rVV10 search for saddles and their ends in VASP, with the learned potential PET-MAD choosing the steps (131 atoms): 66,986 s on 32 vCPUs (AMD EPYC).", "r²SCAN+rVV10 relaxation in VASP, with the learned potential PET-MAD choosing the steps, 8 runs (129 to 131 atoms): 441 to 1,404 s each on 32 vCPUs (AMD EPYC, Intel Xeon).", "search for the lowest product with the learned potential PET-MAD and D3(BJ) (131 atoms): 690 s on 16 vCPUs (AMD EPYC).", "relaxations with the learned potential PET-MAD and D3(BJ) (129 atoms): 155 s on 16 vCPUs (AMD EPYC).", "rev-vdW-DF2 single point in VASP, after a rough start in RPBE, 11 runs (126 to 131 atoms): 742 to 1,795 s each on 16 vCPUs (AMD EPYC, Intel Xeon).", "RPBE single point in VASP, after a rough start in RPBE, 11 runs (126 to 131 atoms): 539 to 1,465 s each on 16 vCPUs (AMD EPYC, Intel Xeon).", "HSE06-D3(BJ) single point in VASP, after a rough start in RPBE, 11 runs (126 to 131 atoms): 1,432 to 9,111 s each on 32 vCPUs (AMD EPYC, Intel Xeon).", "rev-vdW-DF2 single point of a molecule in VASP, after a rough start in RPBE, 2 runs (2 to 5 atoms): 39 to 283 s each on 8 vCPUs (AMD EPYC).", "RPBE single point of a molecule in VASP, after a rough start in RPBE, 2 runs (2 to 5 atoms): 20 to 317 s each on 8 vCPUs (AMD EPYC).", "HSE06-D3(BJ) single point of a molecule in VASP, after a rough start in RPBE, 2 runs (2 to 5 atoms): 32 to 62 s each on 8 vCPUs (AMD EPYC).", "r²SCAN+rVV10 force constants by finite differences in VASP, 10 runs (126 to 131 atoms): 5,608 to 13,364 s each on 32 vCPUs (AMD EPYC, Intel Xeon).", "r²SCAN+rVV10 force constants by finite differences in VASP, 2 runs (2 to 5 atoms): 339 to 2,095 s each on 8 vCPUs (AMD EPYC)."]}